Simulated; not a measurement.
{"formula": "MnZr4(PO4)6", "space_group": "R-3", "property": "Bader charges", "method": {"name": "r²SCAN+U (U = 1.7 eV on Mn), with Bader's analysis of the density", "program": "our DFT code", "known_error": "In our tests on over 100 crystals, our DFT code's and VASP's mean charges of an element differed by 0.01 e in the median, and by about 0.3 e at most, in perchlorates, where our DFT code's match a calculation with all the electrons."}, "notes": ["A Bader charge is not an oxidation state: in a salt it's usually smaller, and in an alloy it also counts how the atoms share the space.", "Our own script averages the atoms' charges, and gives any maximum of the density on a bond between two like atoms of a non-metal or metalloid to those atoms.", "The remaining notes are on the crystal's structure and ground state.", "In our tests on oxides of divalent Mn or Ni, the gap in r²SCAN with a U was mostly too narrow, by up to 1.8 eV.", "r²SCAN+U can choose the wrong magnetic order, or give one to a crystal that really has none."], "caution": "The crystal's structure or ground state is in some doubt; see the notes after the results.", "values": {"mean_charges_e": {"Mn": 1.63, "Zr": 2.82, "P": 3.91, "O": -1.52}, "mean_basin_volumes_Å3": {"Mn": 12.3, "Zr": 10.2, "P": 2.8, "O": 16.9}}, "structure": {"cell": {"a": 8.902, "c": 21.799}, "sites": [["Mn", "3a", 0, 0, 0], ["Zr", "6c", 0, 0, 0.1472], ["Zr", "6c", 0, 0, 0.3667], ["P", "18f", 0.0135, 0.2956, 0.7456], ["O", "18f", 0.0166, 0.1983, 0.6891], ["O", "18f", 0.02, 0.2057, 0.416], ["O", "18f", 0.0181, 0.1999, 0.8039], ["O", "18f", 0.0301, 0.8434, 0.923]], "relaxed_in": "r²SCAN+U (U = 1.7 eV on Mn)", "starting_structure": "a calculated one from the Open Quantum Materials Database"}, "ground_state": {"method": "r²SCAN+U", "program": "our DFT code", "energy_above_hull_meV_per_atom": 2, "magnetic_order": "ferromagnetic", "kind_of_order_is_decided_in_this_method": false}, "notes_on_the_results": {"notes": ["The basins leave out 5% of the cell, where the density is under 0.001 electrons per bohr³.", "The remaining notes are on the crystal's structure and ground state.", "The magnetic order is undecided, since the lowest states are too close to rank with confidence. The spins lie 8.9 Å or more apart and hardly couple, so they would be paramagnetic at all but the lowest temperatures.", "The gap depends on the order: in r²SCAN+U and on the same k-points, another state, with opposed spins and no net moment, has a gap that is 0.06 eV wider."]}, "run_times": {"this_property": ["Our DFT code, r²SCAN+U single point with Bader charges (35 atoms, 98 k-points, spin-polarised): 66 s on 16 vCPUs (AMD EPYC)."]}}